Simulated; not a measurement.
{"formula": "NaAcSn2Br8", "space_group": "P2/m", "property": "Mössbauer parameters", "of": {"nucleus": "119Sn"}, "method": {"name": "r²SCAN+rVV10", "program": "dft", "known_error": "In our tests its isomer shifts missed 27 measured ones by 0.12 mm/s on average, and its splittings were typically a quarter off, and too large for tin(II)."}, "notes": ["The parameters are for atoms at rest. Velocities are for the γ ray of 23.87 keV. The splitting has the sign of eQVzz, for the excited level's tabulated quadrupole moment Q of −132 mb (Stone, IAEA, INDC(NDS)-0833, 2021).", "The isomer shift is against CaSnO₃ or SnO₂, from the density at the nucleus by a straight line that is fitted to the measured shifts of 27 sites. How well it ranks similar crystals hasn't been tested.", "Spin–orbit coupling is left out, which can move the gradients at and beside Sn. In our tests it moved some heavy elements' by next to nothing, and Bi's in Bi₂Se₃ by over half.", "The remaining notes are on the crystal's structure and ground state.", "The gap of a halide in r²SCAN+rVV10 is typically 25 to 35% too narrow, by our tests."], "values": {"sites": {"Sn": {"isomer_shift_mm_per_s": 4.22, "quadrupole_splitting_mm_per_s": 0.24, "Vzz_1e21_V_per_m2": -2.81, "asymmetry": 0.4, "Vzz_axis": "along b"}}}, "structure": {"cell": {"a": 6.762, "b": 8.851, "c": 7.064, "beta": 90.88}, "sites": [["Na", "1a", 0, 0, 0], ["Ac", "1b", 0, 0.5, 0], ["Sn", "2l", 0.5, 0.2339, 0.5], ["Br", "2m", 0.2536, 0, 0.649], ["Br", "2n", 0.2445, 0.5, 0.6442], ["Br", "4o", 0.2533, 0.2409, 0.1479]], "relaxed_in": "r²SCAN+rVV10", "starting_structure": "a calculated one from the Alexandria database"}, "ground_state": {"method": "r²SCAN+rVV10", "program": "dft", "energy_above_hull_meV_per_atom": 86, "magnetic_order": "none"}, "notes_on_the_results": {"notes": ["By Löwdin's projections, Sn's valence shell holds 1.96 s and 1.40 p electrons, of which the p orbital along the axis of Vzz holds 0.49 electrons, and the two across it 0.46 each on average. These counts move charge from anions to cations, so they compare only between sites with like neighbours, and to about 0.03 electron. In our tests an imbalance of under 0.2 electron followed the gradient poorly. In a few test crystals an s electron was worth about +3.6 mm/s of shift, and a p electron −0.4."]}, "run_times": {"this_property": ["r²SCAN+rVV10 single point with electric field gradients (12 atoms, 96 k-points): 13 s on 16 vCPUs (Intel Xeon).", "r²SCAN+rVV10 single point (12 atoms, 96 k-points): 21 s on 16 vCPUs (Intel Xeon).", "Together these used 9.1 vCPU-minutes."]}}